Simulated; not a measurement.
{"formula": "HgScF5", "space_group": "Immm", "property": "relaxed structure and formation energy", "method": {"name": "r²SCAN+rVV10", "program": "dft", "known_error": "On layered crystals in our tests, it missed measured formation enthalpies by 0.08 eV per atom and volumes by 1.9% on average; but in 131 F-rich crystals, r²SCAN+rVV10, mostly without a U, made every volume smaller than the measured one, by 6% on average. Its competing phases and elements may have used any of our builds. Put on one zero, their energies agreed within 0.13 meV per atom in nine of ten, but about one magnetic run in fifty ended in another state."}, "notes": ["A learned potential took the relaxation's first steps, and DFT finished it. No distortion of lower symmetry was looked for, except any that an order of spins or orbitals brings, so the crystal may be unstable against one.", "The values with spin–orbit coupling rest on a further run, with no atom moved. All the others leave it out.", "The hull is built from a list of measured and predicted phases of these elements, in the same method. Most of those were relaxed by a learned potential and then loosely by DFT, which in a few left the potential's cell as it was.", "In our tests the cohesive energies of 22 transition metals missed by 0.4 eV per atom on average, and a compound carries its elements' errors in proportion.", "A label such as F1 counts that element's sites, in the structure's order.", "Our list of phases has no other structure of this formula, so none was compared.", "The gap of a halide in r²SCAN+rVV10 is typically 25 to 35% too narrow, by our tests.", "With spin–orbit coupling a gap in r²SCAN+rVV10 is usually too narrow, so it needn't be nearer the real one than the gap without."], "structure": {"cell": {"a": 4.012, "b": 6.783, "c": 8.252}, "sites": [["Hg", "2a", 0, 0, 0], ["Sc", "2c", 0.5, 0.5, 0], ["F", "2d", 0.5, 0, 0.5], ["F", "4h", 0, 0.2959, 0.5], ["F", "4i", 0, 0, 0.2573]], "relaxed_in": "r²SCAN+rVV10", "before_relaxation": {"source": "a calculated one from the Alexandria database", "space_group": "Immm", "cell": {"a": 4.052, "b": 6.983, "c": 8.376}, "sites": [["Hg", "2a", 0, 0, 0], ["Sc", "2c", 0.5, 0.5, 0], ["F", "2d", 0.5, 0, 0.5], ["F", "4h", 0, 0.2917, 0.5], ["F", "4i", 0, 0, 0.2583]]}}, "values": {"formation_energy_eV_per_atom": -3.093, "energy_above_hull_meV_per_atom": 65, "cohesive_energy_eV_per_atom": 4.43, "band_gap_eV": 3.46, "gap_is_direct": false, "least_direct_gap_eV": 4.26, "density_g_per_cm3": 5.04, "volume_Å3_per_atom": 16.04, "magnetic_order": "none", "formation_energy_with_spin_orbit_eV_per_atom": -3.084, "band_gap_with_spin_orbit_eV": 3.33, "least_direct_gap_with_spin_orbit_eV": 4.08, "dimensions_of_bonding": 3, "is_polar": false, "nearest_neighbours_Å": {"Sc–F": 2.0, "Hg–F": 2.12}, "neighbours": {"Hg": "6 F (2 at 2.12 and 4 at 2.44 Å, the nearest two 180° apart)", "Sc": "6 F (2 at 2.00 and 4 at 2.01 Å) [ScF₆ octahedron]", "F1": "2 Sc at 2.01 Å (180° apart)", "F2": "1 Sc at 2.01 Å and 2 Hg at 2.44 Å", "F3": "1 Sc at 2.00 Å and 1 Hg at 2.12 Å (Sc–F–Hg 180°)"}, "shortest_distances_of_other_pairs_Å": {"Hg–Sc": 3.94}, "lowest_mixture_of_other_formulas": [{"formula": "ScF3", "space_group": "Pnma", "share_of_atoms": 0.571, "formation_energy_eV_per_atom": -4.28, "structure_is_from": "the Materials Project"}, {"formula": "HgF2", "space_group": "Pnma", "share_of_atoms": 0.429, "formation_energy_eV_per_atom": -1.662, "structure_is_from": "the Materials Project"}], "energy_above_that_mixture_meV_per_atom": 65}, "notes_on_the_results": {"notes": ["Through its 6 F, Hg shares edges with 2 Hg, and corners with 6 Sc. Through its 6 F, Sc shares corners with 6 Hg and 2 Sc (Sc–F–Sc 180°).", "The formation energy is relative to solid Hg, hcp Sc (ferromagnetic in r²SCAN+rVV10, unlike the real metal; the moments lower that metal by about 40 meV per Sc atom) and F₂ molecules.", "The ScF₃ in the mixture lies 9 meV per atom below a measured form, which is in space group Pm-3m (COD 4127282).", "The HgF₂ in the mixture lies 8 meV per atom below a measured form, which is in space group Fm-3m (COD 1010580).", "No moments survive from a start with parallel spins.", "The band gap is indirect, from the zone-boundary point k = (0.5, 0, 0.5) to Γ. The least direct gap lies at Γ. Here k is in the reciprocal axes of the conventional cell."]}, "run_times": {"relaxation_and_ground_state": ["The learned potential PET-MAD, first guess at the structure, which DFT may not use (7 atoms): 22 s on 4 vCPUs (Intel Xeon).", "r²SCAN+rVV10 single point, 2 runs (7 atoms): 4 s (72 k-points) and 7 s (96 k-points, spin-polarised) on 4 vCPUs (Intel Xeon).", "r²SCAN+rVV10 relaxation (7 atoms, 96 k-points, 7 steps): 11 s on 4 vCPUs (Intel Xeon).", "r²SCAN+rVV10 relaxation (7 atoms, 360 k-points, 2 steps): 4 s on 16 vCPUs (Intel Xeon).", "r²SCAN+rVV10 single point with band energies, 2 runs (7 atoms, 96 k-points): 4 s (bands at 25 k-points) and 8 s (bands at 117 k-points) on 4 vCPUs.", "r²SCAN+rVV10+SOC single point with band energies (7 atoms, 72 k-points, bands at 10 k-points): 7 s on 4 vCPUs (Intel Xeon).", "r²SCAN+rVV10+SOC single point with band energies (7 atoms, 72 k-points, with a search for the band edges over many further k-points): 5 s on 16 vCPUs (Intel Xeon).", "Together these used 6.6 vCPU-minutes."]}}